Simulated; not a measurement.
{"formula": "CoCu", "space_group": "R-3m", "property": "plasma frequency and Fermi velocity", "method": {"name": "r²SCAN", "program": "The DFT code and BoltzTraP2 26.3.1", "known_error": "In our tests on 28 metals, its plasma frequencies missed the measured ones by 13% in the median and were mostly too high, most of all in the magnets Fe and FeSn, at 1.7 and 2.6 times the measured."}, "notes": ["BoltzTraP2 interpolated the bands from 640 irreducible k-points. The sums over the Fermi surface are at 300 K, without spin–orbit coupling. The plasma frequency is Drude's, unscreened. All electrons are taken to have one mean free path λ, which isn't calculated. Correlations that make electrons heavier are left out.", "These are the figures of the magnetic order that is given, and can change much with that order.", "The remaining notes are on the crystal's structure and ground state.", "r²SCAN puts the magnetic metals Cr, Fe and Co too low in energy beside many of their compounds, so one that has been made can seem unstable, most of all where that element is among its competing phases.", "r²SCAN can give a metal moments that are too large, or that the real one lacks, and can choose the wrong order."], "caution": "The crystal's structure or ground state is in some doubt; see the notes after the results.", "structure": {"cell": {"a": 2.497, "c": 49.344}, "sites": [["Co", "6c", 0, 0, 0.0608], ["Co", "6c", 0, 0, 0.3127], ["Cu", "6c", 0, 0, 0.1878], ["Cu", "6c", 0, 0, 0.4367]], "relaxed_in": "r²SCAN", "starting_structure": "a calculated one from the Open Quantum Materials Database"}, "values": {"plasma_frequency_eV": 6.95, "rms_fermi_velocity_1e5_m_per_s": 6.25, "resistivity_times_mean_free_path_1e-16_ohm_m2": 8.02, "lowest_plasma_frequency_eV": 6.1, "highest_plasma_frequency_eV": 7.34, "resistivity_times_mean_free_path_along_best_axis_1e-16_ohm_m2": 6.81, "resistivity_times_mean_free_path_along_worst_axis_1e-16_ohm_m2": 12.4, "spin_polarisation_of_current_percent": 63}, "ground_state": {"method": "r²SCAN", "program": "dft", "energy_above_hull_meV_per_atom": 40, "magnetic_order": "ferromagnetic", "kind_of_order_is_decided_in_this_method": false}, "notes_on_the_results": {"notes": ["The plasma frequency is 7.34 eV in the ab plane and 6.10 along c, with a root mean square of 6.95.", "The resistivity times λ is 6.81 × 10⁻¹⁶ Ω m² in the ab plane and 12.4 along c, with a harmonic mean of 8.02.", "The mean plasma frequency is 6.27 eV for the majority spin and 3.00 eV for the minority spin, which add in squares. In these sums the two spins have 0.13 and 0.39 states per eV and atom, with root-mean-square velocities of 11.2 and 3.12 × 10⁵ m/s. With one relaxation time, the current's spin polarisation is 63%, in favour of the majority spin.", "The remaining notes are on the crystal's structure and ground state.", "The magnetic order is undecided, since the lowest states are too close to rank with confidence."]}, "run_times": {"this_property": ["r²SCAN single point with band energies, 6 runs (8 atoms, 1,250 k-points, spin-polarised): from 19 s (bands at 96 k-points) to 40 s (bands at 320 k-points) on 16 vCPUs (Intel Xeon), summing to 3.0 min.", "BoltzTraP2, band interpolation and Boltzmann transport, 3 runs (8 atoms, 18 bands): from 31 s (256 irreducible k-points) to 37 s (96 irreducible k-points) on 4 vCPUs (AMD EPYC), summing to 99 s.", "Together these used 55 vCPU-minutes."]}}